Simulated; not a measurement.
{"formula": "Mo2O3(PO4)2", "space_group": "Pnma", "property": "spin–orbit splittings at the band edges", "method": {"name": "r²SCAN with spin–orbit coupling", "program": "dft", "known_error": "In our tests on 11 semiconductors with no atom heavier than tellurium, r²SCAN's split-off energies were typically 5% under the measured ones (in Carrier and Wei, arXiv:cond-mat/0403409), while its gaps are usually too narrow, and its spin splittings have had only one test against measurement (Sakano et al., arXiv:1205.3005)."}, "notes": ["The bands, and so the gap, were made self-consistent with spin–orbit coupling, with no atom moved.", "The crystal has an inversion, which with time reversal keeps every level twofold, so no band's spins are split.", "Coordinates of k are in the reciprocal axes of the conventional cell.", "The remaining notes are on the crystal's structure and ground state.", "A crystal with this formula and space group has been made, but this one began from another, predicted structure, and needn't have the same arrangement of atoms.", "The gap in r²SCAN is typically 20 to 30% too narrow, by our tests."], "structure": {"cell": {"a": 15.944, "b": 6.25, "c": 8.05}, "sites": [["Mo", "4c", 0.0624, 0.25, 0.2334], ["Mo", "4c", 0.1983, 0.25, 0.5897], ["P", "4c", 0.244, 0.25, -0.0044], ["P", "4c", 0.4148, 0.25, 0.588], ["O", "4c", 0.1067, 0.25, 0.6888], ["O", "4c", 0.1524, 0.25, 0.0335], ["O", "4c", 0.159, 0.25, 0.3691], ["O", "4c", 0.2611, 0.25, 0.8087], ["O", "4c", 0.3283, 0.25, 0.5131], ["O", "4c", 0.4812, 0.25, 0.4517], ["O", "4c", 0.4932, 0.25, 0.1113], ["O", "8d", 0.069, 0.5559, 0.2035], ["O", "8d", 0.2101, 0.556, 0.5742]], "relaxed_in": "r²SCAN", "starting_structure": "a guess, made by putting other elements into another crystal's structure, and relaxing or resizing it with learned potentials"}, "values": {"r²SCAN_gap_without_the_coupling_eV": 2.09, "r²SCAN_gap_with_the_coupling_eV": 2.09, "valence_top_at": "Γ", "conduction_bottom_at": "near k = (0, 0.33, 0)", "valence_spin_splitting_meV": 0, "valence_spin_splitting_coefficient_α_eV_Å": 0, "conduction_spin_splitting_meV": 0, "conduction_spin_splitting_coefficient_α_eV_Å": 0}, "ground_state": {"method": "r²SCAN", "program": "dft", "energy_above_hull_meV_per_atom": 0, "magnetic_order": "none"}, "notes_on_the_results": {"notes": ["Without the coupling, neither edge is a threefold level that lies clear of the other bands, so no split-off energy is given."]}, "run_times": {"this_property": ["r²SCAN+SOC single point with band energies (60 atoms, 12 k-points, with a search for the band edges over many further k-points): 91 s on 16 vCPUs (Intel Xeon)."]}}